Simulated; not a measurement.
{"formula": "YCu2Au4", "space_group": "I4/mmm", "property": "optical response and colour of a metal", "method": {"name": "r²SCAN", "program": "dft", "known_error": "In our tests on 21 metals, its reflectance near 633 nm missed the measured one by 4 percentage points in the median, but by 19 to 28 in copper, TiN and AuAl₂, and in an earlier test by 38 in VN."}, "notes": ["The spectrum is that of independent particles, without local fields or spin–orbit coupling. The free electrons' damping isn't calculated, but taken as 0.1 eV. The transitions between bands are smeared by 0.1 eV, and their lifetimes, which would smooth peaks and dips, are left out.", "A reflectance is a flat surface's at normal incidence, and the colour is that of its mirror reflection in daylight. They and ε are means over polarisations. The film is free-standing and has that mean ε, and the sunlight is AM1.5G. The sphere is far smaller than the wavelength, and a value for a range is a mean over photon energy.", "r²SCAN puts the filled d bands of Cu and Au too high, so any transitions from them begin too low, in a true metal by some tenths of an eV.", "The lowest plasmon is taken as the first energy at which ε₁ rises through zero with an ε₂ under 2, or under 5 if that zero is sharp."], "structure": {"cell": {"a": 6.889, "c": 5.184}, "sites": [["Y", "2a", 0, 0, 0], ["Cu", "4d", 0, 0.5, 0.25], ["Au", "8h", 0.2994, 0.2994, 0]], "relaxed_in": "r²SCAN", "starting_structure": "a calculated one from the Alexandria database"}, "values": {"unscreened_plasma_energy_of_free_electrons_eV": 4.97, "least_unscreened_plasma_energy_over_polarisations_eV": 4.79, "polarisation_of_plasmon_and_onset": "none, as they are those of the mean ε", "lowest_plasmon_eV": null, "interband_onset_eV": null, "reflectance_percent": {"450 nm": 53, "550 nm": 60, "633 nm": 66, "650 nm": 68}, "permittivity_at_633_nm": {"ε1": -9.6, "ε2": 14}, "interband_ε2": {"0.5 eV": 90, "0.75 eV": 45, "1 eV": 41, "1.25 eV": 37, "1.5 eV": 21, "2 eV": 14, "3 eV": 8.3, "5 eV": 6.6}, "plasmonic_quality_−ε1/ε2_at_633_nm": 0.68, "colour_CIELAB": {"L*": 82, "a*": 1, "b*": 6, "C*": 6}, "sunlight_absorbed_by_an_opaque_piece_percent": 32, "daylight_through_a_10_nm_film_percent": 30, "width_of_hyperbolic_range_eV": 0.0, "absorption_of_a_small_sphere_in_water_um2_per_um3": {"400 to 700 nm": 23, "700 to 1350 nm": 4.0}, "mean_interband_ε2_from_800_to_2500_nm": 42}, "ground_state": {"method": "r²SCAN", "program": "dft", "energy_above_hull_meV_per_atom": 52, "magnetic_order": "none"}, "notes_on_the_results": {"notes": ["The free electrons' plasma energy is 4.97 eV (5.1 across c and 4.8 along c). The mean ε₁ first rises through zero at 8.17 eV, but with an ε₂ of 2.6 that is too damped to count as a plasmon. With such a loss a zero counts only if its width is under a fifth of its energy, and this one's width is 4.90 eV. The mean ε has no plasmon up to 24 eV.", "Up to 8 eV, the mean ε₂ of the transitions between bands has a local peak of 8.8 at 4.0 eV. It is already over 1 at 0.3 eV, the lowest energy that is looked at, so no onset is given.", "At 633 nm, depending on the polarisation, it reflects 69% across c and 61% along c, a contrast of 8 points.", "The absorption of a small sphere of it in water has no strong, clear peak between 0.5 and 5 eV, but rises to 73 μm² per μm³ by 5 eV. The sphere's plasmon needs ε₁ near −3.5 and a small ε₂.", "From 7.55 eV to 8 eV, the highest that is looked at, ε₁ is negative for one polarisation and positive for another, and that is the widest of several such stretches. But to count as hyperbolic it has to be larger in size than ε₂ in both, and no such range is 0.05 eV wide. Within that stretch it comes nearest at 7.88 eV, where ε is −0.60 + 2.8i across c and 0.53 + 2.5i along c.", "The remaining notes are on the crystal's structure and ground state.", "The crystal's relaxation began in space group C2/m with 7 atoms in the primitive cell, and ended within 0.03 Å of the higher symmetry of space group I4/mmm."]}, "run_times": {"this_property": ["r²SCAN single point with independent-particle optics (7 atoms, 500 k-points, 250-point k-mesh for the optics, 107 bands, k·p interpolation between the k-points): 63 s on 4 vCPUs (AMD EPYC)."]}}